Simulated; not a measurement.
{"formula": "BaAg4Sn6", "space_group": "P-6m2", "property": "plasma frequency and Fermi velocity", "method": {"name": "r²SCAN", "program": "The DFT code and BoltzTraP2 26.3.1", "known_error": "In our tests on 28 metals, its plasma frequencies missed the measured ones by 13% in the median and were mostly too high, most of all in the magnets Fe and FeSn, at 1.7 and 2.6 times the measured."}, "notes": ["BoltzTraP2 interpolated the bands from 450 irreducible k-points. The sums over the Fermi surface are at 300 K, without spin–orbit coupling. The plasma frequency is Drude's, unscreened. All electrons are taken to have one mean free path λ, which isn't calculated. Correlations that make electrons heavier are left out.", "The remaining notes are on the crystal's structure and ground state.", "r²SCAN puts grey tin, the reference for Sn, about 0.1 eV per atom too far below white tin, the metal (against the real difference in Mehl et al., arXiv:2010.07168). So a metal's formation energy can be about 0.1 eV too high for each Sn atom, as our fit to measured intermetallics also finds, with a wide scatter. That changes its energy above the hull only where elemental Sn is a competing phase."], "values": {"plasma_frequency_eV": 4.48, "rms_fermi_velocity_1e5_m_per_s": 7.22, "resistivity_times_mean_free_path_1e-16_ohm_m2": 18.9, "lowest_plasma_frequency_eV": 4.32, "highest_plasma_frequency_eV": 4.8, "resistivity_times_mean_free_path_along_best_axis_1e-16_ohm_m2": 16.0, "resistivity_times_mean_free_path_along_worst_axis_1e-16_ohm_m2": 20.8}, "structure": {"cell": {"a": 8.402, "c": 4.527}, "sites": [["Ba", "1a", 0, 0, 0], ["Ag", "1c", "1/3", "2/3", 0], ["Ag", "3k", 0.7894, 0.2106, 0.5], ["Sn", "3j", 0.5311, 0.4689, 0], ["Sn", "3k", 0.1983, 0.8017, 0.5]], "relaxed_in": "r²SCAN", "starting_structure": "a calculated one from the Alexandria database"}, "ground_state": {"method": "r²SCAN", "program": "dft", "energy_above_hull_meV_per_atom": 131, "magnetic_order": "none"}, "notes_on_the_results": {"notes": ["The plasma frequency is 4.32 eV in the ab plane and 4.80 along c, with a root mean square of 4.48. On their own k-mesh, these sums have 0.37 states per eV and atom at the Fermi level.", "The resistivity times λ is 20.8 × 10⁻¹⁶ Ω m² in the ab plane and 16.0 along c, with a harmonic mean of 18.9."]}, "run_times": {"this_property": ["r²SCAN single point with band energies (11 atoms, 225 k-points, bands at 42 k-points): 52 s on 4 vCPUs (Intel Xeon).", "r²SCAN single point with band energies, 6 runs (11 atoms, 225 k-points): from 23 s (bands at 80 k-points) to 71 s (bands at 320 k-points) on 16 vCPUs (Intel Xeon), summing to 4.9 min.", "BoltzTraP2, band interpolation and Boltzmann transport, 4 runs (11 atoms): from 7 s (7 bands, 80 irreducible k-points) to 10 s (8 bands, 450 irreducible k-points) on 4 vCPUs (AMD EPYC), summing to 35 s.", "Together these used 84 vCPU-minutes."]}}